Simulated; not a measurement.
{"material": "amorphous SiO₂/largely crystalline HfO₂ with an oxide layer of 75% Ta and 25% Mo", "family": "dipole layers between amorphous silica and largely crystalline hafnia", "design": {"dopant": "Mo", "codopant": "Ta", "share": 75}, "added_cations_1e14_per_cm2": {"Mo": 1.81, "Ta": 5.44}, "method": "Learned potentials made this structure. NEP89 quenched the two films, and PET-MAD relaxed them, and then, with every mass set to 25 u, melted the middle of the stack at 5000 K, held it at 3200 K for 4.5 ps, cooled it to 1400 K in 9 ps and then to 100 K, and relaxed it. r²SCAN at 500 eV (PAW, Γ point, dipole correction) then relaxed it for up to 12 steps, towards 0.12 eV/Å. Atoms tagged 0 stayed where the potentials put them, and those tagged 2 moved as one body. The undoped stacks' and crystalline oxides' values were calculated beforehand in the DFT code, with the same PAW files. A threshold shift is the vacuum step of a blank, which is the same stack with a layer of HfO₂, less this stack's.", "check_against_measurements": "This method missed its check: for six elements, differences between mean shifts were 0.32 V off, where 0.25 was allowed and predicting no change gives 0.44. That supports a large change's direction, and not its size. The other quantities are unchecked. No measured shift was compared for Mo.", "limits": "There is no silicon channel, gate metal or fixed charge, and the layer was put at the interface by hand. The potentials have no explicit long-range electrostatics. PET-MAD's energies favour large dipoles more than r²SCAN's do, so it probably exaggerates differences between layers. The slab's free faces can set its gap. The melt's height is fixed by an assumed volume for each oxide, which the added thickness mostly repeats.", "note": "This is one small glass. Its step scatters from glass to glass by 0.6 to 1.2 V, depending on the layer, so only the mean of many is a prediction. A state's shares are as the DFT code divides it among the atoms, and another division would give other shares.", "zero_of_the_shifts": "The blank only adds HfO₂ to HfO₂, which should shift nothing, yet its vacuum step lies 0.26 ± 0.05 V from that of the stack with no layer, for an unknown cause. So the zero of these shifts is unsure by about that much, and those from the blank were mostly more negative than the measured ones.", "threshold_shift_of_all_cells_V": {"mean": -0.332, "standard_error": 0.071, "cells": 123, "mean_from_the_stack_with_no_layer": -0.061}, "r2SCAN": {"vacuum_step_hafnia_less_silica_eV": -1.314, "slab_gap_eV": 2.845, "highest_filled_state_shares": {"Si": 0.0, "O": 0.95, "Hf": 0.05, "Ta": 0.0, "Mo": 0.0}, "lowest_empty_state_shares": {"Si": 0.01, "O": 0.38, "Hf": 0.0, "Ta": 0.03, "Mo": 0.58}, "threshold_shift_V": -0.538, "largest_force_left_eV_per_angstrom": 0.072, "dopants": {"Mo": {"effective_coordination_number": 3.99, "oxygen_bond_angstrom": 1.791, "share_of_its_oxygens_on_Si": 0.11, "share_of_its_oxygens_on_Hf": 0.11}, "Ta": {"effective_coordination_number": 4.88, "oxygen_bond_angstrom": 1.928, "share_of_its_oxygens_on_Si": 0.29, "share_of_its_oxygens_on_Hf": 0.25}}, "Si_O_Si_bridges": 44, "oxygens_on_one_Si": 8, "O_O_bonds": 0}, "structure_from_the_learned_potentials": {"cell_angstrom": [10.5, 10.5, 30.0], "elements": "Si Si Si O O O O O Si O O O O O O O O O Si O Si O O O Si O O O O O Si O Si O O Si Si O Si Si Si O O O Si O O O Si O O Si O Si Si O O O O O O O O Si O O O Si Si O Si Si Hf O O Hf Hf O Hf O O O O O O Hf O Hf O Hf Hf O O Hf Hf O O O O Hf O O Hf O O O O Hf Hf Hf O Hf O O O O O Hf O O O O O Hf O Hf Hf O Hf O O O Hf O Hf O O O O O Hf O O O Ta O O O O O O Ta Ta Ta O O O Ta O O O O O O O O O O O Mo O Ta Mo", "tags": "10100011001001011011010010101011010110001111011001101101000110010101100012212221222112122222121212221112112111221111212111212122111122222121112111111111111111111111111111111", "positions_angstrom": [[5.065, 8.07, 11.259], [5.356, 6.507, 5.854], [5.463, 1.707, 9.193], [4.18, 5.397, 5.694], [1.628, 4.806, 5.622], [1.114, 8.47, 7.788], [4.453, 2.48, 10.208], [4.376, 4.217, 12.951], [8.049, 5.33, 6.066], [6.78, 2.412, 8.519], [9.729, 9.615, 12.874], [6.089, 2.103, 6.002], [2.906, 4.525, 7.918], [2.726, 2.362, 12.188], [0.042, 10.028, 5.99], [9.474, 1.586, 12.692], [5.062, 6.683, 12.129], [6.75, 5.894, 5.261], [2.932, 5.585, 9.138], [5.939, 9.231, 11.99], [1.043, 8.726, 6.196], [5.616, 7.897, 9.737], [2.514, 9.02, 5.637], [9.442, 9.755, 8.322], [0.374, 1.82, 9.491], [4.476, 9.098, 7.541], [3.502, 8.363, 11.009], [7.927, 3.803, 6.575], [2.93, 0.296, 10.654], [8.487, 1.21, 6.772], [9.292, 4.035, 10.752], [1.816, 2.496, 9.75], [0.017, 8.71, 8.946], [0.109, 4.412, 11.622], [3.513, 2.834, 5.981], [3.007, 1.908, 10.684], [9.579, 0.269, 11.771], [0.571, 7.324, 5.536], [4.574, 1.642, 6.354], [4.758, 7.742, 8.374], [3.262, 3.131, 13.49], [0.177, 0.668, 10.642], [5.945, 0.455, 10.075], [6.777, 1.288, 12.576], [0.358, 5.767, 5.975], [9.608, 2.769, 9.806], [1.021, 8.933, 10.194], [5.62, 6.753, 7.437], [9.351, 6.058, 8.501], [1.499, 5.721, 9.889], [8.816, 5.124, 9.689], [4.083, 9.208, 5.96], [3.99, 5.15, 10.316], [1.108, 5.678, 11.456], [9.804, 0.37, 7.194], [9.635, 7.427, 9.288], [4.896, 7.964, 5.235], [0.142, 5.61, 7.596], [4.504, 1.344, 7.958], [8.226, 10.357, 10.996], [2.469, 5.728, 12.324], [0.369, 1.413, 7.898], [4.37, 0.25, 5.536], [4.027, 5.444, 11.928], [9.456, 5.36, 5.24], [0.28, 6.95, 11.972], [3.315, 7.041, 8.541], [2.27, 9.392, 11.123], [6.692, 0.069, 11.448], [8.207, 6.273, 7.387], [3.06, 4.377, 6.294], [7.349, 2.369, 6.983], [6.241, 7.747, 19.23], [9.815, 5.347, 24.708], [6.318, 8.154, 24.764], [8.049, 0.012, 20.566], [1.069, 9.305, 24.333], [9.817, 0.097, 24.71], [8.066, 4.054, 24.338], [2.82, 3.919, 20.975], [1.067, 7.835, 22.942], [1.065, 5.311, 22.75], [2.816, 5.347, 24.704], [8.02, 6.678, 19.173], [5.931, 8.025, 17.209], [2.817, 1.472, 23.234], [8.069, 1.564, 19.193], [8.069, 9.304, 24.337], [6.314, 2.904, 24.765], [6.316, 1.468, 23.239], [1.066, 4.055, 24.332], [8.064, 2.584, 22.951], [3.033, 7.803, 17.277], [2.818, 6.721, 23.234], [8.039, 5.338, 20.695], [4.575, 0.06, 22.752], [9.664, 9.229, 20.682], [2.818, 8.157, 24.76], [4.572, 5.312, 22.752], [4.567, 4.055, 24.335], [1.106, 1.187, 19.15], [2.776, 6.426, 21.051], [1.052, 10.299, 20.62], [8.068, 7.834, 22.948], [3.088, 0.179, 17.273], [6.289, 6.497, 21.112], [8.066, 5.308, 22.754], [2.738, 7.728, 19.357], [9.909, 7.755, 19.274], [2.817, 2.508, 19.497], [4.569, 7.836, 22.946], [9.815, 1.469, 23.237], [2.831, 9.174, 20.872], [9.57, 4.016, 20.414], [6.371, 9.228, 20.637], [4.578, 6.547, 19.223], [8.066, 0.059, 22.755], [6.144, 2.507, 19.327], [6.316, 5.345, 24.711], [9.845, 1.239, 21.065], [1.048, 7.641, 15.028], [1.187, 3.693, 19.116], [1.065, 0.06, 22.75], [10.016, 2.436, 19.238], [9.82, 8.157, 24.76], [4.553, 10.341, 20.65], [4.57, 9.305, 24.335], [1.065, 2.584, 22.943], [1.065, 5.081, 20.606], [4.537, 1.26, 19.23], [6.307, 1.239, 21.095], [9.836, 6.482, 21.088], [6.318, 6.719, 23.238], [4.567, 2.586, 22.945], [9.816, 6.72, 23.236], [6.317, 0.095, 24.713], [2.818, 0.098, 24.703], [4.443, 3.728, 19.069], [2.815, 2.907, 24.758], [8.244, 1.276, 16.371], [4.55, 5.104, 20.61], [2.801, 1.205, 21.107], [9.817, 2.907, 24.762], [1.032, 6.454, 19.143], [8.126, 3.479, 16.32], [1.077, 8.948, 19.088], [8.088, 3.824, 11.858], [6.947, 3.478, 17.726], [4.451, 9.095, 18.974], [3.938, 9.761, 15.136], [9.718, 7.761, 17.251], [9.98, 6.667, 15.828], [8.008, 2.599, 13.274], [0.324, 8.172, 13.386], [9.25, 7.241, 14.203], [7.782, 9.242, 15.571], [8.002, 9.443, 18.589], [4.341, 9.026, 16.944], [1.915, 3.716, 14.186], [0.741, 5.196, 16.167], [8.569, 5.292, 16.159], [9.534, 3.137, 14.668], [1.794, 9.235, 12.653], [2.046, 2.416, 16.532], [1.379, 0.421, 14.896], [6.467, 4.011, 20.607], [9.844, 3.05, 17.238], [5.802, 0.191, 17.013], [6.996, 3.188, 14.758], [2.894, 0.75, 15.569], [3.865, 2.052, 14.558], [0.74, 3.429, 15.669], [7.519, 10.241, 16.896]]}, "structure_after_r2SCAN": {"cell_angstrom": [10.5, 10.5, 30.0], "elements": "Si Si Si O O O O O Si O O O O O O O O O Si O Si O O O Si O O O O O Si O Si O O Si Si O Si Si Si O O O Si O O O Si O O Si O Si Si O O O O O O O O Si O O O Si Si O Si Si Hf O O Hf Hf O Hf O O O O O O Hf O Hf O Hf Hf O O Hf Hf O O O O Hf O O Hf O O O O Hf Hf Hf O Hf O O O O O Hf O O O O O Hf O Hf Hf O Hf O O O Hf O Hf O O O O O Hf O O O Ta O O O O O O Ta Ta Ta O O O Ta O O O O O O O O O O O Mo O Ta Mo", "tags": "10100011001001011011010010101011010110001111011001101101000110010101100012212221222112122222121212221112112111221111212111212122111122222121112111111111111111111111111111111", "positions_angstrom": [[5.04, 8.103, 11.251], [5.356, 6.507, 5.854], [5.455, 1.713, 9.198], [4.18, 5.397, 5.694], [1.628, 4.806, 5.622], [1.114, 8.47, 7.788], [4.453, 2.478, 10.237], [4.222, 4.358, 13.028], [8.049, 5.33, 6.066], [6.78, 2.412, 8.519], [9.762, 9.83, 12.953], [6.089, 2.103, 6.002], [2.906, 4.525, 7.918], [2.695, 2.448, 12.244], [0.042, 10.028, 5.99], [9.381, 1.764, 12.582], [5.008, 6.732, 12.135], [6.75, 5.894, 5.261], [2.896, 5.593, 9.138], [5.902, 9.257, 11.996], [1.043, 8.726, 6.196], [5.606, 7.904, 9.74], [2.514, 9.02, 5.637], [9.442, 9.755, 8.322], [0.376, 1.851, 9.483], [4.476, 9.098, 7.541], [3.484, 8.407, 10.981], [7.927, 3.803, 6.575], [2.901, 0.344, 10.754], [8.487, 1.21, 6.772], [9.246, 4.053, 10.725], [1.818, 2.517, 9.776], [0.017, 8.71, 8.946], [0.049, 4.461, 11.604], [3.513, 2.834, 5.981], [2.997, 1.952, 10.746], [9.537, 0.39, 11.772], [0.571, 7.324, 5.536], [4.574, 1.642, 6.354], [4.758, 7.742, 8.374], [3.072, 3.317, 13.547], [0.142, 0.701, 10.625], [5.943, 0.448, 10.054], [6.701, 1.316, 12.547], [0.358, 5.767, 5.975], [9.609, 2.807, 9.768], [1.012, 8.968, 10.196], [5.62, 6.753, 7.437], [9.351, 6.058, 8.501], [1.45, 5.759, 9.865], [8.775, 5.138, 9.663], [4.083, 9.208, 5.96], [3.916, 5.158, 10.349], [1.013, 5.756, 11.424], [9.804, 0.37, 7.194], [9.639, 7.427, 9.283], [4.896, 7.964, 5.235], [0.142, 5.61, 7.596], [4.504, 1.344, 7.958], [8.206, 10.348, 11.036], [2.369, 5.867, 12.297], [0.369, 1.413, 7.898], [4.37, 0.25, 5.536], [3.93, 5.535, 11.944], [9.456, 5.36, 5.24], [0.141, 7.002, 11.936], [3.315, 7.041, 8.541], [2.247, 9.417, 11.146], [6.664, 0.085, 11.449], [8.207, 6.273, 7.387], [3.06, 4.377, 6.294], [7.349, 2.369, 6.983], [5.737, 8.192, 19.228], [9.307, 5.873, 24.638], [5.81, 8.68, 24.693], [7.564, 0.507, 20.514], [0.56, 9.831, 24.262], [9.309, 0.623, 24.639], [7.558, 4.58, 24.266], [2.318, 4.424, 20.846], [0.559, 8.361, 22.871], [0.557, 5.837, 22.68], [2.308, 5.873, 24.633], [7.523, 7.158, 19.11], [5.48, 8.415, 17.182], [2.309, 1.997, 23.163], [7.582, 2.019, 19.132], [7.561, 9.83, 24.266], [5.806, 3.43, 24.694], [5.808, 1.994, 23.168], [0.558, 4.581, 24.261], [7.556, 3.11, 22.88], [2.562, 8.184, 17.256], [2.31, 7.247, 23.163], [7.556, 5.836, 20.636], [4.067, 0.586, 22.681], [9.169, 9.736, 20.616], [2.31, 8.683, 24.689], [4.064, 5.837, 22.682], [4.059, 4.581, 24.264], [0.599, 1.649, 19.074], [2.264, 6.928, 21.001], [0.561, 10.792, 20.557], [7.559, 8.36, 22.877], [2.623, 0.523, 17.342], [5.794, 7.006, 21.052], [7.558, 5.834, 22.683], [2.228, 8.201, 19.326], [9.401, 8.248, 19.182], [2.318, 3.008, 19.328], [4.061, 8.361, 22.875], [9.306, 1.995, 23.166], [2.344, 9.687, 20.801], [9.053, 4.518, 20.326], [5.9, 9.748, 20.55], [4.071, 7.008, 19.19], [7.558, 0.585, 22.684], [5.662, 2.996, 19.216], [5.808, 5.871, 24.64], [9.356, 1.751, 21.005], [0.8, 7.786, 15.029], [0.653, 4.171, 19.057], [0.557, 0.586, 22.679], [9.521, 2.897, 19.189], [9.312, 8.682, 24.689], [4.056, 10.868, 20.568], [4.062, 9.831, 24.264], [0.556, 3.11, 22.872], [0.551, 5.57, 20.54], [4.07, 1.737, 19.104], [5.795, 1.763, 21.016], [9.334, 7.001, 21.014], [5.81, 7.244, 23.167], [4.059, 3.112, 22.874], [9.308, 7.246, 23.165], [5.809, 0.621, 24.642], [2.31, 0.624, 24.632], [3.97, 4.212, 18.985], [2.307, 3.433, 24.687], [7.813, 1.547, 16.261], [4.047, 5.566, 20.548], [2.318, 1.728, 21.0], [9.309, 3.432, 24.691], [0.535, 6.926, 19.08], [7.753, 3.714, 16.182], [0.577, 9.425, 19.032], [7.97, 3.886, 11.747], [6.497, 3.786, 17.524], [3.99, 9.537, 18.93], [3.318, 10.135, 15.15], [9.319, 8.04, 17.144], [9.631, 6.883, 15.774], [7.868, 2.719, 13.203], [0.204, 8.254, 13.342], [9.02, 7.45, 14.108], [7.36, 9.495, 15.488], [7.623, 9.857, 18.485], [3.881, 9.387, 16.93], [1.685, 3.89, 14.174], [0.356, 5.364, 16.035], [8.215, 5.533, 16.054], [9.258, 3.311, 14.586], [1.762, 9.222, 12.67], [1.853, 2.914, 16.779], [0.891, 1.276, 15.051], [5.993, 4.524, 20.471], [9.463, 3.283, 17.132], [5.338, 0.522, 16.862], [6.735, 3.413, 14.566], [2.498, 1.191, 15.694], [3.649, 2.342, 14.734], [0.474, 3.579, 15.65], [7.058, 10.524, 16.782]]}, "run_times": ["melt and quench of 2 cells with the learned potential PET-MAD, 64 runs (173 atoms): 2,261 to 5,002 s each on 4 vCPUs (AMD EPYC, Intel Xeon).", "r²SCAN relaxation, 128 runs (173 atoms): 143 to 1,154 s each on 16 vCPUs (AMD EPYC, Intel Xeon).", "HSE06 single point, 4 runs (173 atoms): 465 to 1,065 s each on 16 vCPUs (AMD EPYC, Intel Xeon)."]}